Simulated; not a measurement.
{"formula": "Au4Ga", "space_group": "Cmmm", "property": "surface energy and work function", "of": {"face": "(1 1 0)", "termination": "Au, with Au at 0.75 Å and Ga at 1.30 Å beneath it as cut"}, "method": {"name": "r²SCAN on a slab", "program": "dft", "known_error": "In our r²SCAN tests, work functions were 0.2 eV too low on average and up to 0.7 (37 faces of 16 crystals), and five elements' mean surface energies within 21% of measurement; compounds' are untested."}, "notes": ["The surface stress is rough: in our test on one face of a metal, it went from 0.8 to 1.9 N/m with the mesh and the thickness.", "The cut breaks 24.4 Au–Au (2.80 to 3.11 Å) and 8.1 Au–Ga (2.67 Å) bonds per nm², for the two new faces together.", "The slab is bare and stoichiometric. A learned potential (PET-OMat) chose its cut and starting positions, from which r²SCAN relaxed it. A reconstruction may have been missed, and no other thickness was tried.", "The values leave out spin–orbit coupling."], "values": {"surface_energy_J_per_m2": 0.83, "work_function_eV": 4.75, "tensile_surface_stress_averaged_over_directions_N_per_m": 1.2, "outer_atoms_move_out_from_slab_middle_A": {"Au": -0.52}}, "structure": {"cell": {"a": 3.955, "b": 11.735, "c": 3.969}, "sites": [["Au", "4i", 0, 0.3475, 0], ["Au", "4j", 0, 0.1476, 0.5], ["Ga", "2a", 0, 0, 0]], "relaxed_in": "r²SCAN", "starting_structure": "a calculated one from the Alexandria database", "slab": {"atoms": 20, "thickness_A": 15.0, "surface_cell": {"a": 3.97, "b": 6.19, "gamma": 90.0}}}, "ground_state": {"method": "r²SCAN", "program": "dft", "energy_above_hull_meV_per_atom": 23, "magnetic_order": "none"}, "run_times": {"this_property": ["The learned potential PET-OMat, first guess at the structure, which DFT may not use (5 atoms): 7 s on 4 vCPUs (AMD EPYC).", "The learned potential PET-OMat, screening and relaxations of candidate slabs, 3 runs (at most 112 atoms): from 27 s (1 face) to 2.3 min (13 faces) on 16 vCPUs, summing to 3.6 min.", "r²SCAN relaxation in a fixed cell, 3 runs (cell with vacuum): from 17 s (15 atoms, 100 k-points, 3 steps) to 3.9 min (40 atoms, 40 k-points, 7 steps) on 16 vCPUs, summing to 4.5 min.", "r²SCAN single point, 4 runs: from 20 s (15 atoms, 196 k-points, cell with vacuum) to 2.8 min (40 atoms, 70 k-points, cell with vacuum) on 16 vCPUs (Intel Xeon), summing to 4.5 min.", "r²SCAN single point, 2 runs (5 atoms): 50 s (2,268 k-points) and 52 s (2,352 k-points) on 4 vCPUs (Intel Xeon).", "Together these used 3.5 vCPU-hours.", "These runs were for 3 cuts of its faces together."]}}